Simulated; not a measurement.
{"series": "Kr through openings in graphene", "what_changes": "the opening", "about": "These values are gathered from the members' own records, and the series may have further members that aren't given here. A pair of members is compared in the methods that have both. The methods disagree on it if two put it in opposite orders, each by more than any stated margin, and it's otherwise too close to tell if one is within that margin. Signs are counted likewise. A percentage is null where the mean size is within the margin. Agreement between methods doesn't show that they're right.", "quantities": [{"quantity": "the highest saddle on the lowest way through that was found, over the free gas and the empty sheet (negative where it's no barrier to a molecule that comes from the gas), in eV", "methods_and_checks": ["Plane-wave PAW DFT in VASP 6.6.1, on a neutral, free-standing sheet. r²SCAN+rVV10 (in TaS₂ and NbS₂, rev-vdW-DF2) relaxed the minima and paths, which the learned potential PET-MAD-S 1.6 proposed, and the other functionals are single points at its structures. Energies are static, with no zero-point terms. This kind missed four of its five marks against measurements, in r²SCAN+rVV10, one of them only for want of two rates. The barriers out of bilayer silica's cage for Ar, Kr and Xe are 1% under, 11% over and 22% over those that we infer from release temperatures on Ru (Zhong et al., Adv. Funct. Mater. 29, 1806583), so their rise from Ar to Xe is 57% too steep. Ten wells on graphene are 19% deeper in all than values scaled from graphite's, and neon's twice as deep. Three wells' heights are within 4%. Of twelve measured limits on rates through perfect sheets, ten are met, and for two we have no rate. We found no measured barrier for a known vacancy, boundary or hole, so those are unchecked. The search can miss a lower path or minimum. Eight random cases were searched again, harder and from another seed: seven gave the same within 2 meV, and one a top 16% higher. In cells 1.8 times as large, three cases on graphene and h-BN had tops and wells within 7%. The other functionals are at the main one's lattice constant, so part of their spread is strain. In graphene and h-BN, RPBE gains about 0.8 eV for each Å by which the sheet's bonds lengthen in all, which can be most of a low barrier, and rev-vdW-DF2 a third of that. On the chalcogenides that turns the relaxations' noise into up to 0.01 eV, or all of helium's well. "], "members": [{"member": "no defect", "r²SCAN+rVV10": 19.45, "HSE06+D3(BJ)": 20.18, "rev-vdW-DF2": 18.55, "RPBE+D3(0)": 18.44}, {"member": "a six-atom hole (one ring)", "note": "At the top the sheet's bonds are 0.11 Å shorter in all than when it is empty. By a fit across our cases, that alone raises RPBE+D3(0)'s value by about 0.1 eV, as the sheet isn't at its own lattice constant, so the spread here isn't that of the fully relaxed methods.", "r²SCAN+rVV10": 0.46, "HSE06+D3(BJ)": 0.45, "rev-vdW-DF2": 0.47, "RPBE+D3(0)": 0.68}, {"member": "a six-atom hole (one ring) whose 6 rim atoms are replaced by N", "r²SCAN+rVV10": 1.15, "HSE06+D3(BJ)": 1.1, "rev-vdW-DF2": 1.22, "RPBE+D3(0)": 1.48}, {"member": "a six-atom hole (one ring) whose 6 rim atoms are replaced by O", "note": "At the top the sheet's bonds are 0.18 Å shorter in all than when it is empty. By a fit across our cases, that alone raises RPBE+D3(0)'s value by about 0.1 eV, as the sheet isn't at its own lattice constant, so the spread here isn't that of the fully relaxed methods.", "r²SCAN+rVV10": 0.68, "HSE06+D3(BJ)": 0.68, "rev-vdW-DF2": 0.75, "RPBE+D3(0)": 1.0}, {"member": "a six-atom hole (one ring) whose 6 rim atoms each carry one H", "r²SCAN+rVV10": 2.96, "HSE06+D3(BJ)": 3.05, "rev-vdW-DF2": 2.78, "RPBE+D3(0)": 2.73}, {"member": "a ten-atom hole (two fused rings) whose 8 rim atoms each carry one H", "note": "At the top the sheet's bonds are 0.51 Å longer in all than when it is empty. By a fit across our cases, that alone lowers RPBE+D3(0)'s value by about 0.4 eV, as the sheet isn't at its own lattice constant, so the spread here isn't that of the fully relaxed methods.", "r²SCAN+rVV10": 0.43, "HSE06+D3(BJ)": 0.54, "rev-vdW-DF2": 0.34, "RPBE+D3(0)": 0.11}, {"member": "a 16-atom hole (four rings, fused as in pyrene) whose 10 rim atoms are replaced by O", "note": "In r²SCAN+rVV10 the path's images show no hump of over 0.02 eV, so no saddle was climbed."}, {"member": "a 16-atom hole (four rings, fused as in pyrene) whose 10 rim atoms each carry one F", "note": "In r²SCAN+rVV10 the top lies under the free gas, so it's a barrier only to a molecule that has settled in a well.", "r²SCAN+rVV10": -0.031, "rev-vdW-DF2": 0.02, "RPBE+D3(0)": 0.11}], "agreement": {"margin": 0.05, "all methods": {"on_each_member's_sign": {"agree": 6, "disagree": 0, "too_close_to_tell": 1}, "on_each_pair's_order": {"agree": 19, "disagree": 1, "too_close_to_tell": 1}}, "rev-vdW-DF2 against r²SCAN+rVV10": {"on_each_member's_sign": {"agree": 6, "disagree": 0, "too_close_to_tell": 1}, "on_each_pair's_order": {"agree": 20, "disagree": 0, "too_close_to_tell": 1}, "mean_difference": -0.138, "mean_absolute_difference_as_percent_of_the_mean_size": 5.4, "mean_absolute_difference_in_changes_between_members_as_percent_of_their_mean_size": 5.5}, "RPBE+D3(0) against r²SCAN+rVV10": {"on_each_member's_sign": {"agree": 6, "disagree": 0, "too_close_to_tell": 1}, "on_each_pair's_order": {"agree": 19, "disagree": 0, "too_close_to_tell": 2}, "mean_difference": -0.0784, "mean_absolute_difference_as_percent_of_the_mean_size": 10.2, "mean_absolute_difference_in_changes_between_members_as_percent_of_their_mean_size": 9.0}, "HSE06+D3(BJ) against r²SCAN+rVV10": {"on_each_member's_sign": {"agree": 6, "disagree": 0}, "on_each_pair's_order": {"agree": 14, "disagree": 0, "too_close_to_tell": 1}, "mean_difference": 0.145, "mean_absolute_difference_as_percent_of_the_mean_size": 3.9, "mean_absolute_difference_in_changes_between_members_as_percent_of_their_mean_size": 4.2}}}, {"quantity": "the lowest unbonded minimum that was found at the opening before any hump of the way through, from above, over the free gas and the empty sheet (negative where it binds), in eV", "methods_and_checks": ["Plane-wave PAW DFT in VASP 6.6.1, on a neutral, free-standing sheet. r²SCAN+rVV10 (in TaS₂ and NbS₂, rev-vdW-DF2) relaxed the minima and paths, which the learned potential PET-MAD-S 1.6 proposed, and the other functionals are single points at its structures. Energies are static, with no zero-point terms. This kind missed four of its five marks against measurements, in r²SCAN+rVV10, one of them only for want of two rates. The barriers out of bilayer silica's cage for Ar, Kr and Xe are 1% under, 11% over and 22% over those that we infer from release temperatures on Ru (Zhong et al., Adv. Funct. Mater. 29, 1806583), so their rise from Ar to Xe is 57% too steep. Ten wells on graphene are 19% deeper in all than values scaled from graphite's, and neon's twice as deep. Three wells' heights are within 4%. Of twelve measured limits on rates through perfect sheets, ten are met, and for two we have no rate. We found no measured barrier for a known vacancy, boundary or hole, so those are unchecked. The search can miss a lower path or minimum. Eight random cases were searched again, harder and from another seed: seven gave the same within 2 meV, and one a top 16% higher. In cells 1.8 times as large, three cases on graphene and h-BN had tops and wells within 7%. The other functionals are at the main one's lattice constant, so part of their spread is strain. In graphene and h-BN, RPBE gains about 0.8 eV for each Å by which the sheet's bonds lengthen in all, which can be most of a low barrier, and rev-vdW-DF2 a third of that. On the chalcogenides that turns the relaxations' noise into up to 0.01 eV, or all of helium's well. "], "members": [{"member": "no defect", "r²SCAN+rVV10": -0.123, "HSE06+D3(BJ)": -0.137, "rev-vdW-DF2": -0.119, "RPBE+D3(0)": -0.112}, {"member": "a six-atom hole (one ring)", "r²SCAN+rVV10": -0.148, "HSE06+D3(BJ)": -0.167, "rev-vdW-DF2": -0.127, "RPBE+D3(0)": -0.115}, {"member": "a six-atom hole (one ring) whose 6 rim atoms are replaced by N", "r²SCAN+rVV10": -0.189, "HSE06+D3(BJ)": -0.195, "rev-vdW-DF2": -0.176, "RPBE+D3(0)": -0.15}, {"member": "a six-atom hole (one ring) whose 6 rim atoms are replaced by O", "r²SCAN+rVV10": -0.148, "HSE06+D3(BJ)": -0.153, "rev-vdW-DF2": -0.14, "RPBE+D3(0)": -0.118}, {"member": "a six-atom hole (one ring) whose 6 rim atoms each carry one H", "r²SCAN+rVV10": -0.17, "HSE06+D3(BJ)": -0.168, "rev-vdW-DF2": -0.143, "RPBE+D3(0)": -0.145}, {"member": "a ten-atom hole (two fused rings) whose 8 rim atoms each carry one H", "r²SCAN+rVV10": -0.148, "HSE06+D3(BJ)": -0.157, "rev-vdW-DF2": -0.129, "RPBE+D3(0)": -0.141}, {"member": "a 16-atom hole (four rings, fused as in pyrene) whose 10 rim atoms are replaced by O", "r²SCAN+rVV10": -0.111, "HSE06+D3(BJ)": -0.122, "rev-vdW-DF2": -0.105, "RPBE+D3(0)": -0.115}, {"member": "a 16-atom hole (four rings, fused as in pyrene) whose 10 rim atoms each carry one F", "r²SCAN+rVV10": -0.146, "HSE06+D3(BJ)": -0.113, "rev-vdW-DF2": -0.115, "RPBE+D3(0)": -0.074}], "agreement": {"margin": 0.02, "all methods": {"on_each_member's_sign": {"agree": 8, "disagree": 0}, "on_each_pair's_order": {"agree": 9, "disagree": 2, "too_close_to_tell": 17}}, "HSE06+D3(BJ) against r²SCAN+rVV10": {"on_each_member's_sign": {"agree": 8, "disagree": 0}, "on_each_pair's_order": {"agree": 13, "disagree": 1, "too_close_to_tell": 14}, "mean_difference": -0.00363, "mean_absolute_difference_as_percent_of_the_mean_size": 8.4, "mean_absolute_difference_in_changes_between_members_as_percent_of_their_mean_size": 59.1}, "rev-vdW-DF2 against r²SCAN+rVV10": {"on_each_member's_sign": {"agree": 8, "disagree": 0}, "on_each_pair's_order": {"agree": 13, "disagree": 0, "too_close_to_tell": 15}, "mean_difference": 0.0161, "mean_absolute_difference_as_percent_of_the_mean_size": 10.9, "mean_absolute_difference_in_changes_between_members_as_percent_of_their_mean_size": 43.1}, "RPBE+D3(0) against r²SCAN+rVV10": {"on_each_member's_sign": {"agree": 8, "disagree": 0}, "on_each_pair's_order": {"agree": 12, "disagree": 2, "too_close_to_tell": 14}, "mean_difference": 0.0266, "mean_absolute_difference_as_percent_of_the_mean_size": 18.7, "mean_absolute_difference_in_changes_between_members_as_percent_of_their_mean_size": 97.0}}}]}